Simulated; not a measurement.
{"formula": "Ti4Rh5Cu", "space_group": "P4/mmm", "property": "Bader charges", "method": {"name": "r²SCAN, with Bader's analysis of the density", "program": "our DFT code", "known_error": "In our tests on over 100 crystals, our DFT code's and VASP's mean charges of an element differed by 0.01 e in the median, and by about 0.3 e at most, in perchlorates, where our DFT code's match a calculation with all the electrons."}, "notes": ["Sites are numbered by element in the order of the structure's list, and are given only where an element's atoms differ by 0.05 e or more.", "A Bader charge is not an oxidation state: in a salt it's usually smaller, and in an alloy it also counts how the atoms share the space.", "Our own script averages the atoms' charges, and gives any maximum of the density on a bond between two like atoms of a non-metal or metalloid to those atoms.", "Electrons between the atoms, as in an electride, count as an atom's unless the density has a maximum there."], "values": {"mean_charges_e": {"Ti": 1.49, "Rh": -1.2, "Cu": 0.02}, "charges_of_unlike_sites_e": {"Rh1": -1.45, "Rh2": -1.37, "Rh3": -0.9}, "mean_basin_volumes_Å3": {"Ti": 9.3, "Rh": 18.9, "Cu": 11.6}}, "structure": {"cell": {"a": 3.127, "c": 14.641}, "sites": [["Ti", "2g", 0, 0, 0.1033], ["Ti", "2g", 0, 0, 0.3148], ["Rh", "1c", 0.5, 0.5, 0], ["Rh", "2h", 0.5, 0.5, 0.2037], ["Rh", "2h", 0.5, 0.5, 0.4019], ["Cu", "1b", 0, 0, 0.5]], "relaxed_in": "r²SCAN", "starting_structure": "a calculated one from the Alexandria database"}, "ground_state": {"method": "r²SCAN", "program": "our DFT code", "energy_above_hull_meV_per_atom": 32, "magnetic_order": "none"}, "run_times": {"this_property": ["Our DFT code, r²SCAN single point with Bader charges (10 atoms, 676 k-points): 44 s on 4 vCPUs (Intel Xeon)."]}}